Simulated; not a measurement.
{"formula": "C14H11EuN2O11", "space_group": "P-1", "property": "band gap", "method": {"name": "HSE06, without phonons or spin–orbit coupling", "program": "dft", "known_error": "We have no test on trivalent europium, whose empty 4f level may set the gap, and in our tests on three chalcogenides of divalent europium, whose gaps start from 4f levels, HSE06 was 1 to 1.5 eV narrower than the measured gap."}, "notes": ["HSE06 with spin–orbit coupling isn't set up here for magnets.", "Spin–orbit coupling, which is left out, splits a partly filled f shell, and may change this gap markedly.", "Coordinates of k are in the reciprocal axes of the conventional cell.", "The remaining notes are on the crystal's structure and ground state.", "r²SCAN puts Eu's filled 4f levels too high, which narrows the gap of a compound of divalent Eu or closes it, and its volume can be 5% too small. It also binds trivalent Eu too weakly, by about 0.6 eV for each Eu atom beyond its usual error, in our test against measurement.", "r²SCAN+rVV10 can choose the wrong magnetic order, or give one to a crystal that really has none."], "caution": "The crystal's structure or ground state is in some doubt; see the notes after the results.", "values": {"band_gap_eV": 2.87, "gap_type": "direct", "valence_top_at": "zone-boundary point k = (0.5, 0.5, 0.5)", "conduction_bottom_at": "zone-boundary point k = (0.5, 0.5, 0.5)", "least_direct_gap_eV": 2.87, "band_gap_with_spin_orbit_eV": null}, "structure": {"cell": {"a": 8.987, "b": 9.254, "c": 9.188, "alpha": 85.96, "beta": 90.05, "gamma": 85.15}, "sites": [["N", "2i", 0.1243, 0.1658, 0.1656], ["N", "2i", 0.135, 0.8787, 0.724], ["H", "2i", 0.0153, 0.6636, 0.526], ["H", "2i", 0.132, 0.4026, 0.4152], ["H", "2i", 0.3031, 0.245, 0.6788], ["H", "2i", 0.3225, 0.6727, 0.0614], ["H", "2i", 0.3231, 0.5865, 0.3315], ["H", "2i", 0.3142, 0.5068, 0.5381], ["H", "2i", 0.4016, 0.3865, 0.4449], ["H", "2i", 0.4185, 0.6471, 0.9263], ["H", "2i", 0.4368, 0.024, 0.5828], ["H", "2i", 0.461, 0.883, 0.1829], ["H", "2i", 0.4926, 0.1433, 0.1002], ["Eu", "2i", 0.0903, 0.6283, 0.8489], ["C", "2i", 0.0535, 0.2663, 0.8261], ["C", "2i", 0.0532, 0.9991, 0.7588], ["C", "2i", 0.1044, 0.0275, 0.2071], ["C", "2i", 0.1172, 0.1332, 0.7549], ["C", "2i", 0.2227, 0.7788, 0.3028], ["C", "2i", 0.2282, 0.9236, 0.2226], ["C", "2i", 0.2557, 0.141, 0.6884], ["C", "2i", 0.26, 0.2062, 0.1332], ["C", "2i", 0.2715, 0.3666, 0.0988], ["C", "2i", 0.2699, 0.8868, 0.6656], ["C", "2i", 0.3309, 0.0184, 0.6372], ["C", "2i", 0.3517, 0.7449, 0.6298], ["C", "2i", 0.3669, 0.9642, 0.1768], ["C", "2i", 0.3848, 0.1074, 0.1315], ["O", "2i", 0.0363, 0.3695, 0.3866], ["O", "2i", 0.0429, 0.7493, 0.0766], ["O", "2i", 0.1081, 0.3833, 0.7859], ["O", "2i", 0.1365, 0.7595, 0.4035], ["O", "2i", 0.1473, 0.4444, 0.0741], ["O", "2i", 0.2937, 0.6294, 0.6757], ["O", "2i", 0.3143, 0.4605, 0.4446], ["O", "2i", 0.3246, 0.6796, 0.2625], ["O", "2i", 0.3235, 0.6961, 0.9565], ["O", "2i", 0.3955, 0.4141, 0.0976], ["O", "2i", 0.4682, 0.7505, 0.5571]], "relaxed_in": "r²SCAN+rVV10", "starting_structure": "a measured one from the Crystallography Open Database"}, "ground_state": {"method": "r²SCAN+rVV10", "program": "dft", "energy_above_hull_meV_per_atom": 160, "band_gap_eV": 0.64, "magnetic_order": "ferromagnetic", "kind_of_order_is_decided_in_this_method": false}, "notes_on_the_results": {"notes": ["Both edges belong to the majority spin.", "The remaining notes are on the crystal's structure and ground state.", "The crystal's relaxation moved far from the starting structure.", "Its volume ends 6% smaller than in the measured structure from which it began. The calculation leaves out thermal and zero-point expansion.", "Its Eu has a moment of about 6 μB, which marks it as trivalent, or nearly so. The real trivalent ion has no moment in its ground state, since its orbital moment, which is left out here, cancels its spin. r²SCAN+rVV10 also puts its one empty majority-spin 4f level at or just above the Fermi level, which closes any real gap or makes it far too narrow.", "The magnetic order is undecided, since the lowest states are too close to rank with confidence."]}, "run_times": {"this_property": ["HSE06 single point with band energies (78 atoms, 12 k-points, bands at 7 k-points, spin-polarised): 2.7 min on 32 vCPUs (AMD EPYC)."]}}